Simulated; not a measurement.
{"formula": "AgAlS2", "space_group": "P3m1", "property": "core-level binding energy in X-ray photoemission", "of": {"line": "Ag 3d5/2"}, "method": {"name": "HSE06 without the valence electrons' spin–orbit coupling, with a core electron taken out of one atom in a supercell of 36 atoms, and the valence electrons relaxed (ΔSCF)", "program": "dft", "known_error": "In our tests without moments, this calculation in HSE06 put 15 measured lines of elements past Ti too low by 0.4 to 2.8 eV, so only differences between one element's crystals should be set against measurements."}, "notes": ["The hole leaves the supercell charged. The DFT code adds 0.35 eV for its periodic images, with the electrons' permittivity of 6.5 to 7.5 that it gives in r²SCAN.", "Counted from the valence band's top, an energy tells as much of that top as of the atom's charge, and a spectrum that is counted from the Fermi level would lie higher.", "The energies are the calculation's own, with no measured line to set their scale. In the supercell, the DFT code's search for a lower state of the electrons was off. Satellites, vibrations and surfaces are left out.", "The remaining notes are on the crystal's structure and ground state.", "The measured crystal that matches it was made under high pressure, and may be only metastable at normal pressure.", "A real form can lie above another if it is made at high pressure or temperature. DFT can also misrank two forms, as r²SCAN puts rutile above anatase, and hcp Co above bcc.", "r²SCAN puts Cu's and Ag's filled d levels too high, so such a compound's gap is typically 0.6 to 1.1 eV too narrow, and can close."], "values": {"binding_energy_from_the_valence_band_top_eV": 365.05, "counted_from": "the valence band's top"}, "structure": {"cell": {"a": 3.517, "c": 6.852}, "sites": [["Ag", "1a", 0, 0, 0], ["Al", "1b", "1/3", "2/3", 0.4652], ["S", "1a", 0, 0, 0.6462], ["S", "1c", "2/3", "1/3", 0.2614]], "relaxed_in": "r²SCAN", "starting_structure": "a measured one from the Crystallography Open Database"}, "ground_state": {"method": "r²SCAN", "program": "dft", "energy_above_hull_meV_per_atom": 74, "magnetic_order": "none"}, "notes_on_the_results": {"notes": ["The same calculation in plain r²SCAN gives 367.65 eV. Part of that difference is the core's own, and alike in all of the element's crystals.", "The energies include +0.08 eV, by which a finer search of the k-points moves their zero in the ground state's own functional.", "The remaining notes are on the crystal's structure and ground state.", "The crystal lies 74 meV per atom above another structure of this formula, a measured one (COD 1509153) in space group I-42d."]}, "run_times": {"this_property": ["HSE06 single point (4 atoms, 81 k-points): 8 s on 16 vCPUs (AMD EPYC).", "r²SCAN DFPT permittivity and Born charges with their ground state (4 atoms, 320 k-points, further k-points of its own for the field's response): 20 s on 4 vCPUs (AMD EPYC).", "pydefect, image-charge correction: 2 s on 4 vCPUs (Intel Xeon).", "HSE06 ΔSCF core-level binding energy from a ground state and a spin-polarised core-hole run (36 atoms, 9 k-points): 4.0 min on 16 vCPUs (AMD EPYC).", "r²SCAN single point (4 atoms, 81 k-points): 7 s on 4 vCPUs (AMD EPYC).", "r²SCAN ΔSCF core-level binding energy from a ground state and a spin-polarised core-hole run (36 atoms, 9 k-points): 24 s on 16 vCPUs (AMD EPYC).", "Together these used 74 vCPU-minutes."]}}